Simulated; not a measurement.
{"formula": "La5Pt3", "space_group": "P6_3/mcm", "property": "electric field gradients and quadrupole couplings", "method": {"name": "r²SCAN", "program": "dft", "known_error": "These runs use's own PAW data, which differ from the ground state's."}, "notes": ["The gradients are for atoms at rest. Vzz is the tensor's principal value of largest size. A coupling is the size of eQVzz/h, for the isotope's tabulated quadrupole moment Q (Stone, IAEA, INDC(NDS)-0833, 2021). A site's number counts its element's sites in the structure's order.", "Spin–orbit coupling is left out, which can move the gradients at and beside Pt. In our tests it moved some heavy elements' by next to nothing, and Bi's in Bi₂Se₃ by over half.", "We haven't compared a gradient at Pt with measurement, so the known error doesn't cover it."], "caution": "Some of these results are doubtful; see the notes after them.", "values": {"sites": {"La1": {"Vzz_1e21_V_per_m2": 9.57, "asymmetry": 0.0, "isotope": "139La", "quadrupole_coupling_size_MHz": 47.7, "highest_NQR_line_MHz": 10.2}, "La2": {"Vzz_1e21_V_per_m2": 6.2, "asymmetry": 0.74, "isotope": "139La", "quadrupole_coupling_size_MHz": 30.9, "highest_NQR_line_MHz": 6.23}, "Pt": {"Vzz_1e21_V_per_m2": -18.0, "asymmetry": 0.76, "Vzz_axis": "along c"}}}, "structure": {"cell": {"a": 8.614, "c": 6.97}, "sites": [["La", "4d", "1/3", "2/3", 0], ["La", "6g", 0.2502, 0, 0.25], ["Pt", "6g", 0.6111, 0, 0.25]], "relaxed_in": "r²SCAN", "starting_structure": "a calculated one from the Alexandria database"}, "ground_state": {"method": "r²SCAN", "program": "dft", "energy_above_hull_meV_per_atom": 33, "magnetic_order": "none"}, "notes_on_the_results": {"notes": ["By Löwdin's projections in the DFT code, Pt's d orbitals hold 8.96 electrons, and dxy + dx²−y² − (dxz + dyz)/2 − dz² is −0.07, with z along the axis of Vzz. These counts move charge from anions to cations, so they compare only between sites with like neighbours, and to about 0.03 electron. A positive imbalance makes Vzz more positive, but uneven p orbitals, which aren't counted, often outweigh it.", "The gradient at Pt is what is left of large parts that cancel.", "At La1 and La2, a coarser mesh of k-points may change the gradient by up to a quarter, or by 0.04 × 10²¹ V/m² where it is small."]}, "run_times": {"this_property": ["r²SCAN single point with electric field gradients (16 atoms, 576 k-points): 4.0 min on 4 vCPUs (Intel Xeon).", "r²SCAN single point with electric field gradients on a coarser k-mesh as a check (16 atoms, 252 k-points): 26 s on 4 vCPUs (AMD EPYC).", "r²SCAN single point (16 atoms, 252 k-points): 66 s on 4 vCPUs (Intel Xeon).", "Together these used 22 vCPU-minutes."]}}